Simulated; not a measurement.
{"formula": "La8RuGa2", "space_group": "C2/m", "property": "optical response and colour of a metal", "method": {"name": "r²SCAN", "program": "dft", "known_error": "In our tests on 21 metals, its reflectance near 633 nm missed the measured one by 4 percentage points in the median, but by 19 to 28 in copper, TiN and AuAl₂, and in an earlier test by 38 in VN."}, "notes": ["The spectrum is that of independent particles, without local fields or spin–orbit coupling. The free electrons' damping isn't calculated, but taken as 0.1 eV. The transitions between bands are smeared by 0.1 eV, and their lifetimes, which would smooth peaks and dips, are left out.", "A reflectance is a flat surface's at normal incidence, and the colour is that of its mirror reflection in daylight. They and ε are means over polarisations. The film is free-standing and has that mean ε, and the sunlight is AM1.5G. The sphere is far smaller than the wavelength, and a value for a range is a mean over photon energy.", "r²SCAN misplaces the f levels of La, so the transitions from or to them are unreliable.", "The lowest plasmon is taken as the first energy at which ε₁ rises through zero with an ε₂ under 2, or under 5 if that zero is sharp. The strongest peak of energy loss can lie far higher. Over 8 eV ε₁ often grazes zero, so the plasmon can be many eV wide, and another zero could have counted. Its energy hasn't been tested against measurement."], "structure": {"cell": {"a": 18.786, "b": 5.361, "c": 6.902, "beta": 109.96}, "sites": [["La", "4i", 0.0902, 0, 0.4116], ["La", "4i", 0.1541, 0, 0.9318], ["La", "4i", 0.2877, 0, 0.7357], ["La", "4i", 0.491, 0, 0.2123], ["Ru", "2a", 0, 0, 0], ["Ga", "4i", 0.323, 0, 0.3062]], "relaxed_in": "r²SCAN", "starting_structure": "a calculated one from the Alexandria database"}, "values": {"unscreened_plasma_energy_of_free_electrons_eV": 2.36, "least_unscreened_plasma_energy_over_polarisations_eV": 2.18, "polarisation_of_plasmon_and_onset": "in the direction in which the crystal conducts best", "lowest_plasmon_eV": 10.97, "interband_onset_eV": null, "reflectance_percent": {"450 nm": 63, "550 nm": 61, "633 nm": 61, "650 nm": 62}, "permittivity_at_633_nm": {"ε1": -4.1, "ε2": 27}, "interband_ε2": {"0.5 eV": 75, "0.75 eV": 53, "1 eV": 45, "1.25 eV": 38, "1.5 eV": 34, "2 eV": 26, "3 eV": 15, "5 eV": 5.6}, "plasmonic_quality_−ε1/ε2_at_633_nm": 0.15, "colour_CIELAB": {"L*": 83, "a*": 0, "b*": -1, "C*": 1}, "sunlight_absorbed_by_an_opaque_piece_percent": 37, "daylight_through_a_10_nm_film_percent": 17, "width_of_hyperbolic_range_eV": 0.0, "absorption_of_a_small_sphere_in_water_um2_per_um3": {"400 to 700 nm": 12, "700 to 1350 nm": 3.9}, "mean_interband_ε2_from_800_to_2500_nm": 47}, "ground_state": {"method": "r²SCAN", "program": "dft", "energy_above_hull_meV_per_atom": 53, "magnetic_order": "none"}, "notes_on_the_results": {"notes": ["The free electrons' plasma energy is 2.36 eV (2.7 at 50° from a, 2.2 along b and 2.2 at 30° from c). The plasmon is given for light polarised in the direction in which the crystal conducts best. That polarisation's ε₁ first rises through zero at 0.71 eV, but with an ε₂ of 54 that is too damped to count as a plasmon. The lowest zero that is sharp, or has little loss, is the plasmon at 10.97 eV.", "For light polarised in the direction in which the crystal conducts best, the ε₂ of the transitions between bands is already over 1 at 0.3 eV, the lowest energy that is looked at, so no onset is given. A clear window, in which it stays under 1 just above the plasmon, is looked for only where the plasmon lies under 5 eV.", "The absorption of a small sphere of it in water has no strong, clear peak between 0.5 and 5 eV, but rises to 96 μm² per μm³ by 5 eV. The sphere's plasmon needs ε₁ near −3.5 and a small ε₂.", "From 0.88 eV to 1.72 eV, ε₁ is negative for one polarisation and positive for another, and that is the widest of several such stretches. But to count as hyperbolic it has to be larger in size than ε₂ in both, and no such range is 0.05 eV wide. Within that stretch it comes nearest at 1.64 eV, where ε is −2.6 + 31i nearly perpendicular to the bc plane and 3.6 + 38i along b."]}, "run_times": {"this_property": ["r²SCAN single point with independent-particle optics (11 atoms, 200 k-points, 100-point k-mesh for the optics, 257 bands, k·p interpolation between the k-points): 67 s on 16 vCPUs (AMD EPYC)."]}}